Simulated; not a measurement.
{"formula": "Bi2MnTe4", "space_group": "C2/m", "property": "effective masses", "method": {"name": "r²SCAN+rVV10 without spin–orbit coupling or phonons, as the bare bands' conductivity masses, averaged over each edge's carriers at 300 K", "program": "The DFT code and BoltzTraP2 26.3.1", "known_error": "We have no test on magnets, whose masses depend strongly on the functional."}, "notes": ["A carrier's mass is the harmonic mean over directions.", "The distance to the next band is the least at one k-point, among the states within 0.1 eV of the edge.", "The moments are held in their order, which a real crystal may have lost at 300 K. Another order, even of nearly the same energy, can halve or double a heavy mass.", "The remaining notes are on the crystal's structure and ground state.", "A non-collinear magnetic order, of which none was calculated, may be lower.", "The ground state's band edges weren't searched for again with spin–orbit coupling, so its gap with that may be too wide. The ground state's two gaps alone don't show whether spin–orbit coupling has inverted the bands.", "Without spin–orbit coupling, the gap in r²SCAN+rVV10 of a compound of Pb, Bi or Po can be far wider than the real one, as it is in PbTe and Bi₂Te₃.", "With spin–orbit coupling a gap in r²SCAN+rVV10 is usually too narrow, unless the bands are inverted, so it needn't be nearer the real one than the gap without.", "r²SCAN+rVV10 can choose the wrong magnetic order, or give one to a crystal that really has none."], "caution": "Some of these results are doubtful; see the notes after them.", "values": {"electron_mass_mₑ": 0.62, "electron_masses_by_direction_mₑ": {"along b": 0.51, "at 7° from [10−1]": 0.66, "at 16° from [101]": 0.76}, "electron_density_of_states_mass_mₑ": 1.7, "effective_density_of_conduction_states_at_300_K_per_cm3": 5.6e+19, "distance_to_the_next_conduction_band_of_its_spin_eV": 0.0, "hole_mass_mₑ": 0.97, "hole_masses_by_direction_mₑ": {"at 12° from c": 0.55, "along b": 1.4, "at 12° from the normal to the bc plane": 1.8}, "hole_density_of_states_mass_mₑ": 2.5, "effective_density_of_valence_states_at_300_K_per_cm3": 9.9e+19, "distance_to_the_next_valence_band_of_its_spin_eV": 0.0}, "structure": {"cell": {"a": 14.202, "b": 4.324, "c": 16.332, "beta": 115.98}, "sites": [["Bi", "4i", 0.2228, 0, 0.3756], ["Bi", "4i", 0.3531, 0, 0.1377], ["Mn", "2a", 0, 0, 0], ["Mn", "2c", 0, 0, 0.5], ["Te", "4i", 0.0179, 0, 0.1772], ["Te", "4i", 0.168, 0, 0.6809], ["Te", "4i", 0.3411, 0, 0.9528], ["Te", "4i", 0.4051, 0, 0.5617]], "relaxed_in": "r²SCAN+rVV10", "starting_structure": "a guess, made by putting other elements into another crystal's structure, and relaxing or resizing it with learned potentials"}, "ground_state": {"method": "r²SCAN+rVV10", "program": "dft", "energy_above_hull_meV_per_atom": 25, "magnetic_order": "antiferromagnetic"}, "notes_on_the_results": {"notes": ["Spin–orbit coupling, which is left out, takes much of r²SCAN+rVV10's gap, so the real masses may be far from these, and even several times lighter.", "The magnetic cell is twice as large as the crystal's primitive cell. That folds the bands, so the next band can be the same one, brought from another wavevector.", "The remaining notes are on the crystal's structure and ground state.", "Another structure of this formula, a measured one (COD 7210230) in space group R-3m, lies 13 meV per atom below the crystal."]}, "run_times": {"this_property": ["r²SCAN+rVV10 single point with band energies, 7 runs (28 atoms, 60 k-points, spin-polarised): from 20 s (bands at 2 k-points) to 9.2 min (bands at 320 k-points) on 16 vCPUs, summing to 27 min.", "BoltzTraP2, band interpolation and Boltzmann transport (28 atoms, 24 bands, 697 irreducible k-points): 29 s on 4 vCPUs (AMD EPYC).", "Together these used 7.2 vCPU-hours."]}}